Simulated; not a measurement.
{"formula": "Ba2CaMgAl2F14", "space_group": "C2/c", "property": "phonon spectrum", "method": {"name": "harmonic phonons by finite displacements in r²SCAN", "program": "The DFT code for the forces and phonopy 4.13 for the interpolation, with our own scripts for the force constants and sums", "known_error": "In our tests of r²SCAN on insulators without moments, the highest optical frequency at Γ, without any longitudinal shift, was typically 1.3% from the measured one (91 crystals) and the entropy at 298 K 1.2% (62), with nine in ten within about 6 and 4%, but one soft polar mode was 30% too low."}, "notes": ["The force constants are from frozen waves at 6 distinct wavevectors, on a superlattice that is at least 10 Å across.", "The LO–TO splitting is from Born charges and ε∞ found by perturbation theory with r²SCAN.", "The optical frequencies at Γ are without the shift of the longitudinal modes.", "The sums over the modes are given whether or not the crystal survives to each temperature, and leave out anharmonicity and thermal expansion.", "An instability between the calculated wavevectors could be missed, as could a weak one to a uniform strain.", "The Debye temperature is that of a Debye spectrum with the same mean frequency, and can lie far from the usual one, which rests on the sound waves.", "The dispersion's lines are in the reciprocal axes of the conventional cell, and run from Γ up to the wave that doubles the primitive cell. A point with * is interpolated, which is least sure for the lowest branches, and can make a real mode imaginary. At ζ = 0 the longitudinal modes have their shift for that direction. Only the lowest and the highest modes are listed, and … stands for the rest.", "Wavevectors q are in the reciprocal axes of the conventional cell.", "The remaining notes are on the crystal's structure and ground state.", "The gap of a halide in r²SCAN is typically 25 to 35% too narrow, by our tests."], "values": {"has_imaginary_modes": false, "highest_frequency_cm-1": 713, "optical_frequencies_at_gamma_cm-1": [49, 52, 58, 63, 76, 81, 82, 83, 87, 90, 94, 99, 100, 102, 108, 108, 114, 122, 128, 131, 133, 137, 139, 140, 149, 150, 150, 158, 160, 161, 161, 169, 170, 183, 190, 193, 196, 197, 197, 202, 202, 208, 211, 212, 216, 232, 237, 237, 242, 248, 250, 250, 254, 257, 261, 261, 263, 291, 292, 301, 312, 313, 320, 328, 333, 336, 337, 339, 341, 344, 346, 346, 351, 354, 355, 366, 379, 379, 381, 382, 386, 387, 389, 400, 401, 407, 408, 408, 410, 423, 423, 424, 439, 443, 444, 454, 461, 465, 466, 492, 505, 548, 548, 549, 552, 576, 578, 584, 585, 591, 618, 623, 634, 639, 657, 658, 672], "highest_longitudinal_frequency_at_gamma_cm-1": 713, "frequencies_at_zone_boundary_cm-1": {"q = (0, 0, 1/2)": [28, 28, 32, 32, 59, 59, 71, 71, 74, 74, 86, 86, 90, 90, 99, 99, 106, 106, 120, 120, 127, 127, 136, 136, 137, 137, 141, 141, 150, 150, 158, 158, 164, 164, 167, 167, 189, 189, 195, 195, 201, 201, 202, 202, 215, 215, 219, 219, 231, 231, 243, 243, 250, 250, 252, 252, 256, 256, 265, 265, 296, 296, 302, 302, 315, 315, 335, 335, 336, 336, 342, 342, 347, 347, 352, 352, 354, 354, 369, 369, 382, 382, 384, 384, 389, 389, 404, 404, 408, 408, 409, 409, 422, 422, 432, 432, 446, 446, 459, 459, 470, 470, 506, 506, 548, 548, 552, 552, 577, 577, 586, 586, 621, 621, 631, 631, 657, 657, 674, 674], "q = (1, 0, 1/2)": [55, 55, 67, 67, 71, 71, 76, 76, 79, 79, 87, 87, 97, 97, 100, 100, 112, 112, 118, 118, 122, 122, 129, 129, 138, 138, 143, 143, 150, 150, 160, 160, 168, 168, 177, 177, 182, 182, 195, 195, 198, 198, 200, 200, 206, 206, 219, 219, 232, 232, 240, 240, 245, 245, 252, 252, 260, 260, 264, 264, 292, 292, 301, 301, 324, 324, 328, 328, 341, 341, 343, 343, 347, 347, 354, 354, 358, 358, 364, 364, 378, 378, 390, 390, 391, 391, 403, 403, 404, 404, 413, 413, 420, 420, 432, 432, 437, 437, 459, 459, 472, 472, 496, 496, 548, 548, 550, 550, 576, 576, 587, 587, 596, 596, 619, 619, 675, 675, 699, 699], "q = (1, 0, 0)": [57, 58, 60, 60, 67, 68, 74, 76, 76, 77, 90, 93, 97, 98, 98, 111, 112, 112, 114, 118, 119, 122, 125, 129, 139, 141, 142, 148, 154, 157, 158, 163, 166, 168, 177, 179, 182, 183, 192, 194, 197, 198, 198, 199, 205, 208, 210, 217, 232, 237, 239, 241, 245, 247, 251, 252, 256, 259, 260, 265, 287, 291, 306, 309, 321, 323, 328, 334, 337, 341, 345, 345, 345, 349, 349, 358, 358, 359, 362, 367, 379, 379, 386, 388, 390, 392, 402, 403, 404, 408, 410, 412, 419, 427, 430, 432, 436, 437, 451, 470, 470, 472, 489, 501, 547, 549, 550, 550, 576, 578, 586, 588, 592, 602, 615, 619, 672, 678, 699, 699], "q = (1/2, 1/2, 1/2)": [68, 68, 70, 71, 77, 79, 84, 86, 87, 89, 100, 100, 102, 109, 110, 114, 117, 121, 124, 127, 133, 134, 138, 141, 143, 143, 152, 153, 159, 160, 161, 164, 168, 169, 171, 172, 182, 183, 191, 194, 197, 203, 206, 207, 209, 214, 214, 220, 234, 236, 237, 240, 247, 249, 250, 253, 269, 270, 276, 277, 285, 286, 295, 297, 305, 305, 311, 321, 327, 329, 337, 338, 346, 348, 353, 356, 361, 363, 369, 371, 379, 380, 386, 390, 395, 395, 400, 402, 407, 408, 410, 413, 420, 422, 427, 431, 444, 447, 460, 465, 474, 486, 495, 495, 549, 552, 566, 567, 579, 579, 587, 588, 607, 611, 618, 632, 648, 648, 655, 671], "q = (1/2, 1/2, 0)": [68, 70, 71, 74, 75, 78, 80, 85, 89, 92, 99, 101, 102, 110, 112, 113, 117, 120, 121, 128, 128, 133, 138, 141, 147, 149, 150, 153, 159, 159, 160, 163, 166, 168, 171, 175, 179, 188, 192, 194, 195, 203, 205, 207, 209, 214, 218, 220, 230, 236, 238, 240, 246, 249, 253, 254, 264, 270, 277, 278, 289, 292, 292, 301, 303, 308, 308, 316, 322, 331, 331, 337, 346, 348, 353, 355, 361, 362, 370, 379, 380, 384, 384, 389, 396, 397, 399, 400, 406, 407, 410, 413, 418, 423, 427, 434, 443, 449, 459, 471, 472, 483, 490, 498, 548, 553, 566, 567, 577, 579, 586, 590, 606, 616, 617, 631, 643, 650, 655, 671]}, "dispersion_cm-1": {"(ζ, 0, 0)": {"ζ = 0": [0, 0, 0, 49, 52, 58, 63, 76, 82, 82, 83, 87, 91, 94, 99, 100, 102, "…", 634, 657, 658, 672, 711], "ζ = 1/2*": [32, 34, 57, 57, 63, 67, 68, 74, 79, 83, 85, 90, 93, 94, 97, 99, "…", 631, 663, 664, 692, 706], "ζ = 1": [57, 58, 60, 61, 67, 68, 74, 76, 76, 77, 90, 93, 97, 98, 98, "…", 619, 672, 678, 699, 699]}, "(0, ζ, 0)": {"ζ = 0": [0, 0, 0, 51, 52, 58, 63, 76, 81, 82, 83, 87, 91, 99, 100, 102, 108, "…", 639, 654, 657, 658, 675], "ζ = 1/2*": [67, 69, 72, 75, 76, 82, 82, 86, 87, 89, 96, 97, 103, 108, 112, "…", 635, 642, 652, 653, 668], "ζ = 1": [57, 58, 60, 61, 67, 68, 74, 76, 76, 77, 90, 93, 97, 98, 98, "…", 619, 672, 678, 699, 699]}, "(0, 0, ζ)": {"ζ = 0": [0, 0, 0, 49, 53, 58, 63, 76, 82, 83, 83, 87, 91, 94, 99, 102, 107, "…", 634, 657, 658, 672, 676], "ζ = 1/4*": [15, 16, 32, 42, 45, 64, 68, 75, 77, 79, 84, 88, 90, 94, 96, "…", 633, 657, 658, 673, 676], "ζ = 1/2": [28, 28, 32, 32, 59, 59, 71, 71, 74, 74, 86, 86, 90, 90, 99, 99, 106, 106, 120, 120, 127, 127, 136, 136, 137, 137, 141, 141, 150, 150, "…", 586, 586, 621, 621, 631, 631, 657, 657, 674, 674]}}, "density_of_states": {"bin_width_cm-1": 40, "percent_of_modes": [0, 6, 10, 10, 10, 8, 7, 5, 9, 8, 8, 4, 2, 3, 4, 3, 3, 1]}, "mean_frequency_cm-1": 301, "mean_frequency_by_element_cm-1": {"Ba": 94, "Ca": 226, "Mg": 349, "Al": 469, "F": 309}, "debye_temperature_of_the_mean_frequency_K": 578, "widest_gap_cm-1": 37, "branch_groups": [{"branches": 104, "range_cm-1": [0, 510], "kinetic_energy_percent": {"F": 72, "Ba": 12}}, {"branches": 4, "range_cm-1": [547, 567], "kinetic_energy_percent": {"F": 77, "Al": 20}}, {"branches": 12, "range_cm-1": [576, 713], "kinetic_energy_percent": {"Al": 50, "F": 49}}], "zero_point_energy_meV_per_atom": 56.1, "vibrational_free_energy_meV_per_atom": {"50 K": 56, "100 K": 54, "200 K": 43, "298 K": 23, "600 K": -75, "1000 K": -261}, "vibrational_entropy_J_per_K_mol_atoms": {"50 K": 1.7, "100 K": 6.1, "200 K": 15.3, "298 K": 22.7, "600 K": 38.3, "1000 K": 50.6}, "isochoric_heat_capacity_J_per_K_mol_atoms": {"50 K": 3.7, "100 K": 9.4, "200 K": 16.9, "298 K": 20.4, "600 K": 23.6, "1000 K": 24.4}, "isochoric_specific_heat_at_298_K_J_per_g_K": 0.62, "mean_on_site_force_constant_N_per_m": {"Ba": 90, "Ca": 144, "Mg": 198, "Al": 410, "F": 131}, "rms_displacement_along_one_axis_at_298_K_Å": {"Ba": 0.095, "Ca": 0.087, "Mg": 0.082, "Al": 0.079, "F": 0.106}, "rms_displacement_along_one_axis_at_0_K_Å": {"Ba": 0.039, "Ca": 0.048, "Mg": 0.05, "Al": 0.045, "F": 0.062}, "rms_displacement_by_axis_at_298_K_Å": {"Ba": {"a": 0.089, "b": 0.097, "c": 0.097}, "Ca": {"a": 0.094, "b": 0.088, "c": 0.079}, "Mg": {"a": 0.086, "b": 0.08, "c": 0.079}, "Al": {"a": 0.079, "b": 0.076, "c": 0.08}, "F": {"a": 0.105, "b": 0.105, "c": 0.106}}}, "structure": {"cell": {"a": 13.57, "b": 5.198, "c": 14.58, "beta": 92.08}, "sites": [["Ba", "8f", 0.192, 0.4618, 0.1179], ["Ca", "4e", 0, 0.938, 0.25], ["Mg", "4a", 0, 0, 0], ["Al", "8f", 0.116, 0.4949, 0.3785], ["F", "8f", 0.0072, 0.4403, 0.6592], ["F", "8f", 0.0663, 0.0522, 0.1192], ["F", "8f", 0.0783, 0.3124, 0.4765], ["F", "8f", 0.1124, 0.2114, 0.9492], ["F", "8f", 0.1271, 0.218, 0.3063], ["F", "8f", 0.1587, 0.3017, 0.7847], ["F", "8f", 0.2406, 0.459, 0.422]], "relaxed_in": "r²SCAN", "starting_structure": "a measured one from the Crystallography Open Database"}, "ground_state": {"method": "r²SCAN", "program": "dft", "energy_above_hull_meV_per_atom": 0, "magnetic_order": "none"}, "notes_on_the_results": {"notes": ["The zone's boundary is listed only where a wave doubles the cell. The softest mode there has 46% of its kinetic energy on Ba and 38% on F, and moves the atoms mostly along a."]}, "run_times": {"this_property": ["r²SCAN single point, 280 runs: from 16 s (40 atoms, 40 k-points) to 80 s (80 atoms, 20 k-points) on 16 vCPUs (AMD EPYC), summing to 3.5 h.", "r²SCAN DFPT permittivity and Born charges with their ground state (40 atoms, 24 k-points, further k-points of its own for the field's response): 26 s on 16 vCPUs (AMD EPYC).", "phonopy, phonon spectrum and thermal properties from given force constants (40 atoms): 62 s on 4 vCPUs (Intel Xeon).", "phonopy, phonon density of states from given force constants (40 atoms): 24 s on 4 vCPUs (Intel Xeon).", "phonopy, phonon dispersion from given force constants (40 atoms): 3 s on 4 vCPUs (Intel Xeon).", "Together these used 56 vCPU-hours."]}}